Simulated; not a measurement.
{"formula": "BaZr4(PO4)6", "space_group": "R-3", "property": "point defect", "of": {"defect": "interstitial Zr"}, "method": {"name": "r²SCAN supercell at one k-point, searched from several starting structures in PBEsol, corrected for its size, and set against HSE06's band edges", "program": "VASP 6.6.1, with our DFT code for the band edges and the permittivity, and pydefect 0.10.1 for the correction"}, "notes": ["Charges from +4 to −2 were calculated, in a supercell of 105 atoms whose images lie 9.5 Å apart. There, at one mean-value k-point, away from Γ, VASP relaxed 24 defect structures with PBEsol, and then, with r²SCAN, the best at each charge that the defect held. A relaxation stops, often at its first step in the second functional, once it is predicted to gain under 4 meV more in the first or 8 meV in the second, and that gain is counted. One that runs out of steps may have up to 50 meV left. The size correction (after Kumagai and Oba) uses a static permittivity of 9.3 to 12.1 by axis.", "Where Zr has a partly filled d or f shell, its levels are less sure, since r²SCAN misplaces such a shell.", "Each charge's spin was chosen at a k-point that splits degenerate levels, and in PBEsol unless another came close there, so a higher one may be the true one. Only its likeliest places were calculated, so a lower one may have been missed. Only the nearest neighbours are listed, so longer bonds may be left out.", "The remaining notes are on the crystal's structure and ground state.", "The gap in r²SCAN is typically 20 to 30% too narrow, by our tests."], "caution": "Some of these results are doubtful; see the notes after them.", "structure": {"cell": {"a": 8.673, "c": 24.121}, "sites": [["Ba", "3a", 0, 0, 0], ["Zr", "6c", 0, 0, 0.1509], ["Zr", "6c", 0, 0, 0.3522], ["P", "18f", 0.0049, 0.2885, 0.7483], ["O", "18f", -0.0201, 0.1818, 0.8013], ["O", "18f", -0.0047, 0.8129, 0.9073], ["O", "18f", 0.0733, 0.223, 0.7002], ["O", "18f", 0.0573, 0.2194, 0.3989]], "relaxed_in": "r²SCAN", "starting_structure": "a measured one from the Crystallography Open Database"}, "values": {"stable_charges": null, "transition_levels": null, "formation_energy_with_fermi_level_at_valence_band_top_eV": null, "formation_energy_with_fermi_level_in_mid_gap_eV": null}, "ground_state": {"method": "r²SCAN", "program": "our DFT code", "energy_above_hull_meV_per_atom": 0, "magnetic_order": "none"}, "notes_on_the_results": {"notes": ["The band edges are HSE06's, by our DFT code, 6.4 eV apart. Aligned by the mean electrostatic potential, HSE06's valence-band top lies 0.82 eV below r²SCAN's, and its conduction-band bottom 0.37 eV above r²SCAN's, whose gap is 5.24 eV with the supercell's settings. Unless it is said below, a deep level stays put while those edges move, so its depth changes by that edge's shift.", "The defect's levels aren't settled, since the perfect crystal itself may gain by the distortion that the defect sets off.", "What follows is what came out all the same, and none of it is settled. As the Fermi level rises through the gap, the defect's charge goes from +4 to +3, then +2, then +1, then −1. (+4/+3) lies 3.45 eV above the valence-band top and 2.98 eV below the conduction-band bottom. (+3/+2) lies 3.90 eV above the valence-band top and 2.53 eV below the conduction-band bottom. (+2/+1) lies 4.45 eV above the valence-band top and 1.98 eV below the conduction-band bottom. (+1/−1) lies 5.94 eV above the valence-band top and 0.49 eV below the conduction-band bottom. It takes more than one electron at once (negative U), and there the charge 0 lies 0.38 eV higher.", "At a charge of +4, it has 6 O at 1.96 to 2.30 Å, and 2 O atoms have moved 2.2 Å towards it. At a charge of +3, with one unpaired electron and 90% of the atoms' spin on one Zr, it has 5 O at 2.01 to 2.43 Å, and 2 O atoms have moved 2.1 to 2.2 Å towards it. At a charge of +2, it has 3 O at 1.84 to 2.23 Å, and 2 O atoms have moved 1.0 to 1.3 Å off their sites. At a charge of +1, with one unpaired electron and 90% of the atoms' spin on one Zr, it has 2 O at 1.90 to 2.23 Å, and one P atom has moved 1.3 Å off its site. At a charge of −1, with one unpaired electron and 84% of the atoms' spin on one Zr, it has 4 O at 2.23 to 2.40 Å.", "Formation energy, not settled: 2.53 eV with the Fermi level in mid-gap (−10.33 eV at the valence-band top and 6.92 eV at the conduction-band bottom), under the conditions of growth that favour the defect most, with a chemical potential, counted from the element at 0 K, of −4.11 eV for Zr, in equilibrium with elemental P, solid BaZr(PO₄)₂ from the Materials Project and solid ZrO₂ from the Materials Project. Under the conditions that favour it least, it costs 5.76 eV more. Where the energy is below zero, the defect would form until it had moved the Fermi level.", "At a charge of +3 the defect can capture a hole from the valence-band top, which frees 3.45 eV. Its luminescence isn't settled, since its levels aren't, so these numbers are only for information. The atoms then move, by 2.6 amu^½ Å in mass-weighted distance, and give 1.18 eV to phonons, so the emission peaks at 2.26 eV. Of that relaxation, 0.44 eV is the correction for the cell's size, mostly for the ions' polarisation beyond it. The motion and its forces are only those within the cell. By the forces that set off that motion, the phonons' mean energy is 83 meV, and so the Huang–Rhys factor is 14. That makes the band 0.74 eV wide at half its height in the cold, and 0.77 eV at 300 K. The two states' parabolas cross 1.1 eV up, which is the classical barrier to capture without light. Any error in HSE06's gap passes into these energies."], "on_the_method": {"known_error": "This sort of defect wasn't checked systematically, but donors' levels deeper than 0.1 eV were 0.4 eV from measured ones on average, and anion vacancies' 0.6 eV; formation energies were 0.5 eV off for Schottky and Frenkel pairs, nearly all in halides, and a like calculation of neutral oxygen vacancies was 0.8 eV off."}}, "run_times": {"this_property": ["Our DFT code, r²SCAN single point (35 atoms, 25 k-points): 15 s on 4 vCPUs (AMD EPYC).", "Our DFT code, HSE06 single point with band energies (35 atoms, 16 k-points, bands at 2 k-points): 2.0 min on 16 vCPUs (AMD EPYC).", "Our DFT code, r²SCAN single point with band energies (35 atoms, 50 k-points, bands at 4 k-points): 12 s on 16 vCPUs (AMD EPYC).", "Our DFT code, r²SCAN DFPT Γ-point phonons, permittivity and Born charges with their ground state (35 atoms, 25 k-points, further k-points of its own for the field's response): 83 s on 16 vCPUs (AMD EPYC).", "pydefect, finite-size charge corrections, 27 runs: 2 to 5 s each on 4 vCPUs, summing to 75 s.", "Its runs, timed or not, include those on the perfect crystal, and any on an element, but not those behind its hull of competing phases."]}}